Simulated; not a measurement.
{"formula": "Zr9Co2P4", "space_group": "P4/mbm", "property": "Bader charges", "method": {"name": "r²SCAN, with Bader's analysis of the density", "program": "our DFT code", "known_error": "In our tests on over 100 crystals, our DFT code's and VASP's mean charges of an element differed by 0.01 e in the median, and by about 0.3 e at most, in perchlorates, where our DFT code's match a calculation with all the electrons."}, "notes": ["Sites are numbered by element in the order of the structure's list, and are given only where an element's atoms differ by 0.05 e or more.", "A Bader charge is not an oxidation state: in a salt it's usually smaller, and in an alloy it also counts how the atoms share the space.", "Our own script averages the atoms' charges, and gives any maximum of the density on a bond between two like atoms of a non-metal or metalloid to those atoms.", "Electrons between the atoms, as in an electride, count as an atom's unless the density has a maximum there.", "The remaining notes are on the crystal's structure and ground state.", "r²SCAN puts the magnetic metals Cr, Fe and Co too low in energy beside many of their compounds, so one that has been made can seem unstable, most of all where that element is among its competing phases.", "r²SCAN can give a metal moments that are too large, or that the real one lacks, and can choose the wrong order."], "values": {"mean_charges_e": {"Zr": 1.06, "Co": -1.08, "P": -1.86}, "charges_of_unlike_sites_e": {"Zr1": 0.78, "Zr2": 0.76, "Zr3": 1.05, "Zr4": 1.29}, "mean_basin_volumes_Å3": {"Zr": 16.8, "Co": 16.2, "P": 21.2}}, "structure": {"cell": {"a": 12.087, "c": 3.676}, "sites": [["Zr", "2a", 0, 0, 0], ["Zr", "4g", 0.0976, 0.5976, 0], ["Zr", "4h", 0.3796, 0.8796, 0.5], ["Zr", "8j", 0.1054, 0.8197, 0.5], ["Co", "4g", 0.2502, 0.7502, 0], ["P", "8i", 0.0559, 0.2254, 0]], "relaxed_in": "r²SCAN", "starting_structure": "a calculated one from the Materials Project"}, "ground_state": {"method": "r²SCAN", "program": "our DFT code", "energy_above_hull_meV_per_atom": 3, "magnetic_order": "antiferromagnetic"}, "run_times": {"this_property": ["Our DFT code, r²SCAN single point with Bader charges (60 atoms, 80 k-points, spin-polarised): 4.1 min on 16 vCPUs (Intel Xeon)."]}}